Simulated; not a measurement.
{"formula": "K2TlPaSe4", "space_group": "P2/m", "property": "spin–orbit splittings at the band edges", "method": {"name": "r²SCAN with spin–orbit coupling", "program": "dft", "known_error": "In our tests on 11 semiconductors with no atom heavier than tellurium, r²SCAN's split-off energies were typically 5% under the measured ones (in Carrier and Wei, arXiv:cond-mat/0403409), while its gaps are usually too narrow, and its spin splittings have had only one test against measurement (Sakano et al., arXiv:1205.3005)."}, "notes": ["The bands, and so the gap, were made self-consistent with spin–orbit coupling, with no atom moved.", "The crystal has an inversion, which with time reversal keeps every level twofold, so no band's spins are split.", "Coordinates of k are in the reciprocal axes of the conventional cell.", "The remaining notes are on the crystal's structure and ground state.", "Few compounds of Pa have been made, so a missing competing phase is likelier than usual.", "Without spin–orbit coupling, a narrow gap in r²SCAN+rVV10 of a compound of Sb, Te, Hg or Tl can be too wide as well as too narrow.", "With spin–orbit coupling a gap in r²SCAN+rVV10 is usually too narrow, so it needn't be nearer the real one than the gap without."], "values": {"r²SCAN_gap_without_the_coupling_eV": 0.86, "r²SCAN_gap_with_the_coupling_eV": 0.61, "valence_top_at": "zone-boundary point k = (0, 0, 0.5)", "conduction_bottom_at": "zone-boundary point k = (0, 0.5, 0.5)", "valence_spin_splitting_meV": 0, "valence_spin_splitting_coefficient_α_eV_Å": 0, "conduction_spin_splitting_meV": 0, "conduction_spin_splitting_coefficient_α_eV_Å": 0}, "structure": {"cell": {"a": 7.72, "b": 4.312, "c": 7.912, "beta": 108.02}, "sites": [["K", "1a", 0, 0, 0], ["K", "1f", 0, 0.5, 0.5], ["Tl", "1e", 0.5, 0.5, 0], ["Pa", "1g", 0.5, 0, 0.5], ["Se", "2m", 0.2891, 0, 0.7139], ["Se", "2n", 0.2942, 0.5, 0.2931]], "relaxed_in": "r²SCAN+rVV10", "starting_structure": "a calculated one from the Alexandria database"}, "ground_state": {"method": "r²SCAN+rVV10", "program": "dft", "energy_above_hull_meV_per_atom": 15, "magnetic_order": "none"}, "notes_on_the_results": {"notes": ["Without the coupling, the conduction edge at the zone-boundary point k = (0.5, 0.5, −0.5) has three levels within 289 meV. With it, the second pair of levels there lies 430 meV higher than the first, and the third 693 meV higher. The closest fit to one threefold level has a split-off energy of 523 meV. That doesn't count as a value, since they may be unrelated f levels of Pa.", "Without the coupling, the valence edge isn't a threefold level that lies clear of the other bands, so it gets no split-off energy."]}, "run_times": {"this_property": ["r²SCAN single point, 2 runs (8 atoms): 10 s (144 k-points) and 18 s (36 k-points) on 4 vCPUs.", "r²SCAN single point with band energies (8 atoms, 100 k-points, bands at 162 k-points): 11 s on 16 vCPUs (Intel Xeon).", "r²SCAN single point with band energies (8 atoms, 100 k-points, bands at 31 k-points): 14 s on 4 vCPUs (Intel Xeon).", "r²SCAN+SOC single point with band energies (8 atoms, 60 k-points, with a search for the band edges over many further k-points): 8 s on 16 vCPUs (AMD EPYC).", "Together these used 7.9 vCPU-minutes."]}}